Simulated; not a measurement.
{"formula": "CsY2InS4", "space_group": "P-6m2", "property": "effective masses", "method": {"name": "r²SCAN+rVV10 without spin–orbit coupling or phonons, as the bare bands' conductivity masses, averaged over each edge's carriers at 300 K", "program": "The DFT code and BoltzTraP2 26.3.1", "known_error": "In our tests against HSE06 with spin–orbit coupling, r²SCAN's mean masses were 8% off for the electrons of 12 semiconductors and 13% off for the holes of nine, which were mostly too light."}, "notes": ["A carrier's mass is the harmonic mean over directions.", "The distance to the next band is the least at one k-point, among the states within 0.1 eV of the edge.", "Values are capped at 50 mₑ. A heavier mass is only rough, and the interpolation's noise can make it far too light.", "The remaining notes are on the crystal's structure and ground state.", "The gap in r²SCAN+rVV10 is typically 20 to 30% too narrow, by our tests."], "caution": "Some of these results are doubtful; see the notes after them.", "values": {"electron_mass_mₑ": 0.77, "electron_masses_by_direction_mₑ": {"in the ab plane": 0.52, "along c": "over 50"}, "electron_density_of_states_mass_mₑ": 2.8, "effective_density_of_conduction_states_at_300_K_per_cm3": 1.2e+20, "conduction_bottom_at": "L", "distance_to_the_next_conduction_band_eV": 0.22, "hole_mass_mₑ": 1.0, "hole_masses_by_direction_mₑ": {"in the ab plane": 1.8, "along c": 0.58}, "hole_density_of_states_mass_mₑ": 1.3, "effective_density_of_valence_states_at_300_K_per_cm3": 3.5e+19, "valence_top_at": "A", "distance_to_the_next_valence_band_eV": 0.91}, "structure": {"cell": {"a": 4.009, "c": 15.467}, "sites": [["Cs", "1a", 0, 0, 0], ["Y", "2h", "1/3", "2/3", 0.2606], ["In", "1f", "2/3", "1/3", 0.5], ["S", "2g", 0, 0, 0.3572], ["S", "2i", "2/3", "1/3", 0.1643]], "relaxed_in": "r²SCAN+rVV10", "starting_structure": "a calculated one from the Open Quantum Materials Database"}, "ground_state": {"method": "r²SCAN+rVV10", "program": "dft", "energy_above_hull_meV_per_atom": 49, "magnetic_order": "none"}, "notes_on_the_results": {"notes": ["Electrons, whose edge lies at L: 0.52 mₑ in the ab plane and 230 along c, with a harmonic mean of 0.77. Their density-of-states mass, with all bands and valleys, is 2.82 mₑ. At the edge's own wavevector, the next band lies 0.30 eV higher. Among the states within 0.1 eV of the edge, that vertical distance falls to about 0.22 eV.", "HSE06 puts the conduction bottom at M, so the electrons' masses may differ from these."]}, "run_times": {"this_property": ["r²SCAN+rVV10 single point with band energies (8 atoms, 72 k-points, bands at 28 k-points): 11 s on 4 vCPUs (Intel Xeon).", "r²SCAN+rVV10 single point with band energies, 4 runs (8 atoms, 72 k-points): from 10 s (bands at 146 k-points) to 22 s (bands at 320 k-points) on 16 vCPUs (Intel Xeon), summing to 65 s.", "BoltzTraP2, band interpolation and Boltzmann transport (8 atoms, 4 bands, 306 irreducible k-points): 4 s on 4 vCPUs (AMD EPYC).", "Together these used 18 vCPU-minutes."]}}